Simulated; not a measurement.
{"formula": "Ba3YU2O9", "space_group": "Cm", "property": "effective masses", "method": {"name": "r²SCAN+U without spin–orbit coupling or phonons, as the bare bands' conductivity masses, averaged over each edge's carriers at 300 K", "program": "The DFT code and BoltzTraP2 26.3.1"}, "notes": ["A carrier's mass is the harmonic mean over directions.", "The distance to the next band is the least at one k-point, among the states within 0.1 eV of the edge.", "The moments are held in their order, which a real crystal may have lost at 300 K. Another order, even of nearly the same energy, can halve or double a heavy mass.", "Values are capped at 50 mₑ. A heavier mass is only rough, and the interpolation's noise can make it far too light.", "These masses can depend strongly on the U, and with the same U two codes differed by a quarter in one of our tests. Real carriers in such a crystal may hop as small polarons, which are left out.", "In reality an actinide's 5f bands are much changed by spin–orbit coupling and by correlation, which are left out, so the figures for any edge that is made of them are only a rough guide.", "The remaining notes are on the crystal's structure and ground state.", "The ground state's moments on uranium are the spins alone, without the orbital moments that spin–orbit coupling brings. The real moments on uranium, and their order, may be quite different, or they may vanish.", "In our tests on UO₂, CeO₂ and CeF₃, the gap in r²SCAN+U was about 1 to 3 eV too narrow (against the measured gaps in Chen and Kaltsoyannis, J. Phys. Chem. C 126, 11426, 2022; Lukens et al., Chemical Science, 2023; and Itoh et al., Journal of Luminescence, 2009).", "With spin–orbit coupling a gap in r²SCAN+U is usually too narrow, so it needn't be nearer the real one than the gap without.", "r²SCAN+U can choose the wrong magnetic order, or give one to a crystal that really has none.", "With a U, an order of the f orbitals can distort a crystal far more than it really does."], "caution": "Some of these results are doubtful; see the notes after them.", "structure": {"cell": {"a": 10.785, "b": 6.196, "c": 7.629, "beta": 90.73}, "sites": [["Ba", "2a", 0, 0, 0], ["Ba", "2a", 0.3265, 0, 0.3496], ["Ba", "2a", 0.6549, 0, 0.6667], ["Y", "2a", 0.0031, 0, 0.5055], ["U", "2a", 0.3313, 0, 0.8377], ["U", "2a", 0.6631, 0, 0.1733], ["O", "2a", 0.1877, 0, 0.6442], ["O", "2a", 0.476, 0, 0.0537], ["O", "2a", 0.8456, 0, 0.3039], ["O", "4b", 0.1018, 0.2575, 0.346], ["O", "4b", 0.2172, 0.2557, 0.9875], ["O", "4b", 0.4381, 0.2473, 0.6898]], "relaxed_in": "r²SCAN+U (U = 1 eV on uranium)", "starting_structure": "a calculated one from the Alexandria database"}, "values": {"electron_mass_mₑ": 18, "electron_masses_by_direction_mₑ": {"along b": 13, "at 13° from the normal to the ab plane": 20, "at 13° from a": 24}, "electron_density_of_states_mass_mₑ": 11, "effective_density_of_conduction_states_at_300_K_per_cm3": 9.7e+20, "distance_to_the_next_conduction_band_of_its_spin_eV": 0.0, "hole_mass_mₑ": 23, "hole_masses_by_direction_mₑ": {"along b": 7.7, "along c": "over 50", "along a": "over 50"}, "hole_density_of_states_mass_mₑ": 13, "effective_density_of_valence_states_at_300_K_per_cm3": 1.1e+21, "distance_to_the_next_valence_band_of_its_spin_eV": 0.29}, "ground_state": {"method": "r²SCAN+U", "program": "dft", "energy_above_hull_meV_per_atom": 29, "magnetic_order": "antiferromagnetic"}, "notes_on_the_results": {"notes": ["Holes: 7.71 mₑ along b, 390 along c and 7500 along a, with a harmonic mean of 22.6. Their density-of-states mass, with all bands and valleys, is 12.6 mₑ. At the edge's own wavevector, the next band of its spin lies 0.41 eV lower. Among the states within 0.1 eV of the edge, that vertical distance falls to about 0.29 eV.", "The gap of these bands, 1.28 eV, is well under HSE06's, 2.21, so their edges may be other states than the real ones, or have other shapes.", "The magnetic cell is twice as large as the crystal's primitive cell. That folds the bands, so the next band can be the same one, brought from another wavevector.", "The remaining notes are on the crystal's structure and ground state.", "The crystal's relaxation began in space group P-3m1 with 15 atoms in the primitive cell, and didn't keep that symmetry."], "on_the_method": {"known_error": "We have no test on magnets or on bands as narrow as its electrons' and holes', whose masses depend strongly on the functional and the U, and whose real carriers often hop as small polarons."}}, "run_times": {"this_property": ["r²SCAN+U single point with band energies, 6 runs (30 atoms, 72 k-points, spin-polarised): from 3.4 min (bands at 2 k-points) to 14 min (bands at 320 k-points) on 16 vCPUs (Intel Xeon), summing to 42 min.", "BoltzTraP2, band interpolation and Boltzmann transport (30 atoms, 22 bands, 151 irreducible k-points): 6 s on 4 vCPUs (AMD EPYC).", "Together these used 11 vCPU-hours."]}}